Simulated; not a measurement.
{"formula": "HgIn2Te2", "space_group": "P2_1/m", "property": "surface energy and work function", "of": {"face": "(0 0 1)", "termination": "Te, with In at 0.14 Å beneath it as cut"}, "method": {"name": "r²SCAN+rVV10 on a slab", "program": "dft", "known_error": "In our r²SCAN tests, work functions were 0.2 eV too low on average and up to 0.7 (37 faces of 16 crystals), and five elements' mean surface energies within 21% of measurement; compounds' are untested."}, "notes": ["The surface stress is rough: in our test on one face of a metal, it went from 0.8 to 1.9 N/m with the mesh and the thickness.", "The cut breaks 15.3 In–Te (3.15 Å) bonds per nm², for the two new faces together.", "The slab is bare and stoichiometric. A learned potential (PET-OMat) chose its cut and starting positions, from which r²SCAN+rVV10 relaxed it, with its middle held. A reconstruction may have been missed, and no other thickness was tried.", "The values leave out spin–orbit coupling."], "caution": "Some of these results are doubtful; see the notes after them.", "values": {"surface_energy_J_per_m2": 0.37, "work_function_eV": 4.45, "tensile_surface_stress_averaged_over_directions_N_per_m": 0.4, "outer_atoms_move_out_from_slab_middle_A": {"Te": 0.07}}, "structure": {"cell": {"a": 6.159, "b": 4.251, "c": 11.544, "beta": 94.18}, "sites": [["Hg", "2e", 0.2003, 0.25, 0.0392], ["In", "2e", 0.738, 0.25, 0.3929], ["In", "2e", 0.7892, 0.25, 0.7873], ["Te", "2e", 0.2378, 0.25, 0.4047], ["Te", "2e", 0.2904, 0.25, 0.788]], "relaxed_in": "r²SCAN+rVV10", "starting_structure": "a calculated one from the Alexandria database", "slab": {"atoms": 20, "thickness_A": 11.5, "surface_cell": {"a": 7.48, "b": 7.48, "gamma": 69.2}}}, "ground_state": {"method": "r²SCAN+rVV10", "program": "dft", "energy_above_hull_meV_per_atom": 86, "magnetic_order": "none"}, "notes_on_the_results": {"notes": ["Relaxing doubles the face's cell.", "The atoms of so soft a crystal can stay where the learned potential left them, with forces under the limit, so the outer atoms' moves are unsure.", "Another cut of this face gives 0.38 J/m²."]}, "run_times": {"this_property": ["The learned potential PET-OMat, first guess at the structure, which DFT may not use (10 atoms): 12 s on 4 vCPUs (AMD EPYC).", "The learned potential PET-OMat, screening and relaxations of candidate slabs, 3 runs (at most 112 atoms): from 69 s (1 face) to 4.9 min (14 faces) on 16 vCPUs, summing to 8.2 min.", "r²SCAN+rVV10 relaxation in a fixed cell (10 atoms, 54 k-points, cell with vacuum, 6 steps): 28 s on 4 vCPUs (AMD EPYC 9R45).", "r²SCAN+rVV10 relaxation in a fixed cell (20 atoms, 25 k-points, cell with vacuum, 7 steps): 53 s on 16 vCPUs (AMD EPYC).", "r²SCAN+rVV10 single point (10 atoms, 117 k-points, cell with vacuum): 76 s on 4 vCPUs (AMD EPYC 7R32).", "r²SCAN+rVV10 single point, 3 runs: from 22 s (10 atoms, 780 k-points) to 4.0 min (20 atoms, 64 k-points, cell with vacuum) on 16 vCPUs, summing to 5.3 min.", "r²SCAN+rVV10 single point (20 atoms, 384 k-points): 5 s on one H100 GPU.", "r²SCAN+rVV10 relaxation in a fixed cell, 3 runs (30 atoms, cell with vacuum): from 73 s (36 k-points, 11 steps) to 3.8 min (36 k-points, 7 steps) on 16 vCPUs, summing to 6.3 min.", "r²SCAN+rVV10 single point, 4 runs: from 12 s (10 atoms, 715 k-points) to 60 s (30 atoms, 65 k-points, cell with vacuum) on 16 vCPUs, summing to 2.3 min.", "Together these used 6.3 vCPU-hours and 5 s of an H100.", "These runs were for 5 cuts of its faces together."]}}